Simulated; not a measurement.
{"material": "amorphous SiO₂/largely crystalline HfO₂ with an oxide layer of 75% Y and 25% Ge", "family": "dipole layers between amorphous silica and largely crystalline hafnia", "design": {"dopant": "Y", "codopant": "Ge", "share": 25}, "added_cations_1e14_per_cm2": {"Ge": 1.81, "Y": 5.44}, "method": "Learned potentials made this structure. NEP89 quenched the two films, and PET-MAD relaxed them, and then, with every mass set to 25 u, melted the middle of the stack at 5000 K, held it at 3200 K for 4.5 ps, cooled it to 1400 K in 9 ps and then to 100 K, and relaxed it. r²SCAN at 500 eV (PAW, Γ point, dipole correction) then relaxed it for up to 12 steps, towards 0.12 eV/Å. Atoms tagged 0 stayed where the potentials put them, and those tagged 2 moved as one body. The undoped stacks' and crystalline oxides' values were calculated beforehand in the DFT code, with the same PAW files. A threshold shift is the vacuum step of a blank, which is the same stack with a layer of HfO₂, less this stack's.", "check_against_measurements": "This method missed its check: for six elements, differences between mean shifts were 0.32 V off, where 0.25 was allowed and predicting no change gives 0.44. That supports a large change's direction, and not its size. The other quantities are unchecked. No measured shift was compared for Ge. Measured with Y alone, in other stacks: −0.14 V for 0.1 nm of its oxide, and −0.22 V for 0.7 nm (Zheng et al., IEEE Transactions on Electron Devices, 2022).", "limits": "There is no silicon channel, gate metal or fixed charge, and the layer was put at the interface by hand. The potentials have no explicit long-range electrostatics. PET-MAD's energies favour large dipoles more than r²SCAN's do, so it probably exaggerates differences between layers. The slab's free faces can set its gap. The melt's height is fixed by an assumed volume for each oxide, which the added thickness mostly repeats.", "note": "This is one small glass. Its step scatters from glass to glass by 0.6 to 1.2 V, depending on the layer, so only the mean of many is a prediction. A state's shares are as the DFT code divides it among the atoms, and another division would give other shares.", "zero_of_the_shifts": "The blank only adds HfO₂ to HfO₂, which should shift nothing, yet its vacuum step lies 0.26 ± 0.05 V from that of the stack with no layer, for an unknown cause. So the zero of these shifts is unsure by about that much, and those from the blank were mostly more negative than the measured ones.", "threshold_shift_of_all_cells_V": {"mean": -0.322, "standard_error": 0.075, "cells": 128, "mean_from_the_stack_with_no_layer": -0.057}, "r2SCAN": {"vacuum_step_hafnia_less_silica_eV": -1.195, "slab_gap_eV": 4.406, "highest_filled_state_shares": {"Si": 0.0, "O": 0.96, "Hf": 0.04, "Y": 0.0, "Ge": 0.0}, "lowest_empty_state_shares": {"Si": 0.0, "O": 0.42, "Hf": 0.52, "Y": 0.05, "Ge": 0.01}, "threshold_shift_V": -0.947, "largest_force_left_eV_per_angstrom": 0.084, "dopants": {"Ge": {"effective_coordination_number": 4.41, "oxygen_bond_angstrom": 1.799, "share_of_its_oxygens_on_Si": 0.0, "share_of_its_oxygens_on_Hf": 0.88}, "Y": {"effective_coordination_number": 5.48, "oxygen_bond_angstrom": 2.285, "share_of_its_oxygens_on_Si": 0.38, "share_of_its_oxygens_on_Hf": 0.65}}, "Si_O_Si_bridges": 43, "oxygens_on_one_Si": 10, "O_O_bonds": 0}, "structure_from_the_learned_potentials": {"cell_angstrom": [10.5, 10.5, 29.0], "elements": "Si Si O O O Si O Si Si O O Si O O Si O O O O O O Si O O Si Si Si Si O O O Si O O O O Si O Si O O O O O Si O O O Si O O Si O Si O O Si O O O Si O Si O O O O O Si O Si O Hf O Hf O O O O O O O O O Hf Hf Hf Hf O O O O O O O Hf Hf Hf O O O O O Hf Hf O O O O Hf O Hf O O O Hf O Hf Hf O Hf O O Hf O O O O Hf Hf Hf O Hf O O O O O Hf O Hf O O O O O Y O O Y Y Y Ge O Ge O O O O O O O O Y Y", "tags": "110100111011100001001011010000100110001000000011011111000101111100111011111111111121212121222112112221222221222212122122121212212121112121111222111111111111111111111", "positions_angstrom": [[7.324, 4.938, 12.993], [5.807, 7.556, 9.529], [6.332, 1.3, 5.178], [2.491, 6.046, 12.631], [5.314, 8.679, 8.385], [4.929, 1.329, 6.032], [9.04, 1.834, 15.66], [8.149, 3.447, 10.466], [0.602, 10.387, 11.434], [9.841, 3.925, 6.905], [7.546, 1.953, 10.61], [7.479, 1.183, 12.031], [1.653, 3.821, 11.371], [1.359, 10.039, 5.425], [8.41, 9.022, 7.372], [3.289, 8.158, 5.605], [5.456, 6.79, 6.401], [7.345, 4.415, 11.466], [3.045, 9.826, 7.618], [9.927, 9.384, 6.943], [4.558, 6.596, 10.007], [8.284, 3.799, 7.367], [6.093, 1.702, 12.726], [0.98, 1.48, 11.275], [10.483, 0.13, 6.07], [9.588, 6.952, 12.498], [7.74, 1.018, 5.952], [6.879, 6.454, 7.096], [4.402, 2.863, 6.112], [0.426, 1.409, 6.94], [9.649, 3.384, 11.036], [3.821, 6.833, 6.384], [3.861, 0.31, 5.341], [2.771, 9.936, 14.928], [5.826, 5.487, 13.233], [8.003, 7.577, 6.767], [0.567, 2.962, 7.331], [3.082, 6.84, 7.862], [0.599, 2.888, 10.568], [7.867, 2.301, 6.939], [8.279, 9.181, 8.964], [9.19, 0.723, 5.199], [6.716, 6.516, 8.715], [3.444, 5.372, 5.758], [4.472, 10.071, 8.391], [1.948, 3.514, 6.757], [8.698, 1.573, 13.038], [4.283, 10.453, 9.975], [2.856, 9.693, 5.987], [3.718, 2.936, 13.77], [1.992, 9.658, 10.919], [3.458, 5.853, 9.06], [6.616, 8.14, 10.782], [9.054, 2.613, 14.236], [8.104, 3.951, 8.959], [0.556, 2.949, 8.949], [3.469, 4.04, 6.707], [9.746, 10.16, 10.652], [7.447, 10.14, 6.734], [9.762, 5.354, 19.511], [4.675, 1.656, 13.445], [3.628, 0.787, 12.46], [1.591, 5.446, 11.447], [0.064, 5.916, 11.711], [3.98, 4.497, 8.212], [5.157, 0.792, 7.565], [2.119, 5.786, 9.951], [7.479, 10.11, 11.733], [3.537, 10.006, 11.342], [7.414, 4.981, 6.671], [8.328, 9.156, 10.62], [9.086, 7.919, 11.337], [8.978, 4.04, 18.344], [8.031, 10.21, 18.982], [7.201, 1.398, 19.763], [0.158, 3.064, 14.245], [6.053, 9.164, 14.985], [0.373, 3.053, 18.034], [6.767, 6.693, 15.718], [7.132, 4.804, 18.003], [0.691, 7.518, 17.814], [2.606, 0.332, 19.593], [2.313, 9.605, 23.813], [5.772, 2.871, 20.172], [2.311, 2.92, 22.288], [4.399, 9.896, 16.104], [5.81, 8.169, 22.293], [8.912, 0.507, 17.19], [4.061, 6.766, 21.807], [8.021, 7.481, 17.759], [9.312, 9.601, 23.818], [7.56, 9.288, 22.001], [2.31, 1.544, 23.76], [4.054, 7.288, 14.614], [5.643, 8.102, 20.137], [4.063, 0.255, 23.385], [2.602, 6.81, 17.161], [0.715, 1.686, 19.585], [2.311, 6.795, 23.763], [0.561, 9.288, 21.998], [0.564, 6.767, 21.807], [8.012, 3.866, 14.032], [0.561, 4.038, 21.995], [5.811, 2.921, 22.288], [7.562, 0.254, 23.386], [2.309, 4.353, 23.814], [7.559, 6.768, 21.807], [2.346, 2.869, 20.173], [4.06, 1.517, 21.804], [7.562, 5.504, 23.387], [0.564, 1.516, 21.802], [9.311, 2.92, 22.287], [2.586, 4.632, 16.105], [5.812, 4.349, 23.817], [7.866, 2.106, 18.012], [4.061, 5.504, 23.389], [7.562, 1.516, 21.803], [7.555, 8.331, 19.429], [0.562, 5.504, 23.386], [9.312, 6.791, 23.761], [0.538, 6.836, 19.675], [4.061, 4.039, 22.0], [2.389, 8.11, 20.19], [9.311, 8.17, 22.292], [5.937, 9.142, 17.54], [4.064, 9.291, 21.996], [9.311, 1.54, 23.756], [8.594, 9.265, 16.107], [2.312, 8.171, 22.291], [3.903, 9.206, 19.471], [0.562, 0.255, 23.384], [4.042, 3.41, 18.231], [4.037, 1.777, 19.49], [9.298, 2.523, 20.099], [5.811, 9.598, 23.822], [9.392, 8.054, 20.194], [9.312, 4.351, 23.815], [2.083, 2.065, 15.953], [3.971, 2.728, 16.348], [4.654, 6.147, 17.759], [0.836, 3.664, 16.174], [5.812, 1.539, 23.755], [7.562, 4.039, 21.998], [5.808, 6.79, 23.763], [2.228, 5.762, 18.918], [4.859, 1.18, 15.001], [9.894, 7.174, 16.08], [5.442, 0.295, 19.77], [5.297, 4.246, 15.797], [2.106, 8.153, 13.746], [3.85, 5.192, 14.155], [4.089, 5.1, 19.67], [6.038, 5.471, 16.842], [4.254, 0.992, 17.446], [7.013, 8.385, 16.384], [10.3, 7.573, 13.788], [9.769, 4.929, 16.586], [0.717, 10.116, 13.034], [3.377, 8.668, 17.563], [0.051, 0.435, 18.182], [4.057, 8.773, 12.223], [8.203, 6.306, 13.113], [1.525, 6.977, 15.523], [5.76, 7.818, 13.229], [1.782, 1.275, 13.923]]}, "structure_after_r2SCAN": {"cell_angstrom": [10.5, 10.5, 29.0], "elements": "Si Si O O O Si O Si Si O O Si O O Si O O O O O O Si O O Si Si Si Si O O O Si O O O O Si O Si O O O O O Si O O O Si O O Si O Si O O Si O O O Si O Si O O O O O Si O Si O Hf O Hf O O O O O O O O O Hf Hf Hf Hf O O O O O O O Hf Hf Hf O O O O O Hf Hf O O O O Hf O Hf O O O Hf O Hf Hf O Hf O O Hf O O O O Hf Hf Hf O Hf O O O O O Hf O Hf O O O O O Y O O Y Y Y Ge O Ge O O O O O O O O Y Y", "tags": "110100111011100001001011010000100110001000000011011111000101111100111011111111111121212121222112112221222221222212122122121212212121112121111222111111111111111111111", "positions_angstrom": [[7.227, 4.917, 12.886], [5.777, 7.537, 9.517], [6.332, 1.3, 5.178], [2.422, 6.092, 12.501], [5.314, 8.679, 8.385], [4.929, 1.329, 6.032], [9.058, 1.862, 15.499], [8.121, 3.379, 10.43], [0.57, 10.369, 11.336], [9.841, 3.925, 6.905], [7.538, 1.875, 10.489], [7.406, 1.156, 11.932], [1.619, 3.813, 11.354], [1.359, 10.039, 5.425], [8.41, 9.022, 7.372], [3.289, 8.158, 5.605], [5.456, 6.79, 6.401], [7.25, 4.313, 11.396], [3.045, 9.826, 7.618], [9.927, 9.384, 6.943], [4.53, 6.575, 9.998], [8.284, 3.799, 7.367], [6.001, 1.718, 12.54], [0.958, 1.468, 11.267], [10.483, 0.13, 6.07], [9.511, 6.915, 12.362], [7.74, 1.018, 5.952], [6.879, 6.454, 7.096], [4.402, 2.863, 6.112], [0.426, 1.409, 6.94], [9.608, 3.333, 11.034], [3.821, 6.833, 6.384], [3.861, 0.31, 5.341], [2.685, 9.927, 14.782], [5.729, 5.474, 13.086], [8.003, 7.577, 6.767], [0.567, 2.962, 7.331], [3.082, 6.84, 7.862], [0.567, 2.874, 10.561], [7.867, 2.301, 6.939], [8.279, 9.181, 8.964], [9.19, 0.723, 5.199], [6.716, 6.516, 8.715], [3.444, 5.372, 5.758], [4.472, 10.071, 8.391], [1.948, 3.514, 6.757], [8.604, 1.571, 12.941], [4.286, 10.468, 9.956], [2.856, 9.693, 5.987], [3.641, 2.918, 13.627], [1.936, 9.665, 10.748], [3.439, 5.838, 9.046], [6.561, 8.1, 10.79], [9.002, 2.647, 14.088], [8.104, 3.951, 8.959], [0.556, 2.949, 8.949], [3.469, 4.04, 6.707], [9.677, 10.205, 10.628], [7.447, 10.14, 6.734], [9.68, 5.337, 19.238], [4.601, 1.645, 13.286], [3.541, 0.764, 12.346], [1.522, 5.434, 11.358], [-0.014, 5.864, 11.6], [3.98, 4.497, 8.212], [5.157, 0.792, 7.565], [2.063, 5.745, 9.867], [7.419, 10.075, 11.7], [3.462, 9.982, 11.257], [7.414, 4.981, 6.671], [8.302, 9.167, 10.595], [9.08, 7.896, 11.194], [8.887, 4.016, 18.095], [7.925, 10.204, 18.743], [7.077, 1.39, 19.484], [0.091, 3.115, 14.035], [5.99, 9.162, 14.759], [0.288, 3.041, 17.805], [6.67, 6.684, 15.473], [7.058, 4.802, 17.761], [0.614, 7.546, 17.542], [2.467, 0.308, 19.338], [2.17, 9.561, 23.536], [5.639, 2.847, 19.904], [2.168, 2.876, 22.01], [4.327, 9.852, 15.912], [5.667, 8.125, 22.016], [8.808, 0.481, 16.956], [3.918, 6.722, 21.53], [7.95, 7.464, 17.502], [9.169, 9.557, 23.541], [7.417, 9.244, 21.723], [2.167, 1.5, 23.483], [3.949, 7.272, 14.577], [5.503, 8.062, 19.876], [3.92, 0.211, 23.108], [2.53, 6.791, 16.906], [0.603, 1.658, 19.319], [2.168, 6.751, 23.486], [0.418, 9.244, 21.72], [0.421, 6.723, 21.529], [7.921, 3.872, 13.943], [0.418, 3.994, 21.718], [5.668, 2.877, 22.011], [7.419, 0.21, 23.109], [2.166, 4.309, 23.537], [7.416, 6.724, 21.53], [2.223, 2.852, 19.905], [3.917, 1.473, 21.527], [7.418, 5.46, 23.109], [0.42, 1.472, 21.525], [9.168, 2.876, 22.01], [2.554, 4.593, 15.897], [5.669, 4.305, 23.54], [7.732, 2.082, 17.736], [3.918, 5.46, 23.111], [7.419, 1.472, 21.526], [7.405, 8.33, 19.148], [0.419, 5.46, 23.108], [9.169, 6.747, 23.483], [0.414, 6.855, 19.391], [3.918, 3.995, 21.722], [2.242, 8.078, 19.928], [9.168, 8.126, 22.014], [5.891, 9.107, 17.325], [3.921, 9.247, 21.719], [9.168, 1.496, 23.479], [8.517, 9.261, 15.849], [2.169, 8.127, 22.013], [3.774, 9.179, 19.252], [0.419, 0.211, 23.106], [3.931, 3.377, 17.989], [3.913, 1.738, 19.232], [9.158, 2.496, 19.827], [5.668, 9.554, 23.545], [9.245, 8.033, 19.916], [9.169, 4.307, 23.538], [1.988, 2.06, 15.766], [3.895, 2.702, 16.123], [4.572, 6.116, 17.524], [0.775, 3.681, 15.97], [5.669, 1.495, 23.478], [7.419, 3.995, 21.72], [5.665, 6.746, 23.486], [2.11, 5.748, 18.641], [4.814, 1.148, 14.82], [9.784, 7.131, 15.871], [5.316, 0.259, 19.523], [5.242, 4.212, 15.582], [2.011, 8.137, 13.629], [3.752, 5.183, 14.007], [3.949, 5.056, 19.416], [5.958, 5.46, 16.607], [4.154, 0.95, 17.225], [6.951, 8.371, 16.138], [10.203, 7.567, 13.638], [9.675, 4.903, 16.351], [0.692, 10.04, 12.916], [3.308, 8.64, 17.345], [-0.05, 0.415, 17.92], [3.943, 8.738, 12.138], [8.113, 6.284, 12.945], [1.408, 6.823, 15.294], [5.69, 7.779, 13.084], [1.692, 1.26, 13.775]]}, "run_times": ["melt and quench of 2 cells with the learned potential PET-MAD, 64 runs (165 atoms): 2,286 to 6,324 s each on 4 vCPUs (AMD EPYC, Intel Xeon).", "r²SCAN relaxation, 128 runs (165 atoms): 93 to 1,275 s each on 16 vCPUs (AMD EPYC, Intel Xeon).", "HSE06 single point, 4 runs (165 atoms): 415 to 929 s each on 16 vCPUs (AMD EPYC, Intel Xeon)."]}